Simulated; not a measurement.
{"formula": "Bi2Mg4O9", "space_group": "P-3c1", "property": "phonon spectrum", "method": {"name": "harmonic phonons by finite displacements in r²SCAN", "program": "The DFT code for the forces and phonopy 4.13 for the interpolation, with our own scripts for the force constants and sums", "known_error": "In our tests of r²SCAN on insulators without moments, the highest optical frequency at Γ, without any longitudinal shift, was typically 1.3% from the measured one (91 crystals) and the entropy at 298 K 1.2% (62), with nine in ten within about 6 and 4%, but one soft polar mode was 30% too low."}, "notes": ["The force constants are from frozen waves at 4 distinct wavevectors, on a superlattice that is at least 10 Å across.", "The LO–TO splitting is from Born charges and ε∞ found by perturbation theory with r²SCAN.", "The optical frequencies at Γ are without the shift of the longitudinal modes.", "The sums over the modes are given whether or not the crystal survives to each temperature, and leave out anharmonicity and thermal expansion.", "An instability between the calculated wavevectors could be missed, as could a weak one to a uniform strain.", "The Debye temperature is that of a Debye spectrum with the same mean frequency, and can lie far from the usual one, which rests on the sound waves.", "The dispersion's lines are in the reciprocal axes of the conventional cell, and run from Γ up to the wave that doubles the primitive cell. A point with * is interpolated, which is least sure for the lowest branches, and can make a real mode imaginary. At ζ = 0 the longitudinal modes have their shift for that direction.", "The vibrations are calculated without spin–orbit coupling, which can shift them with such heavy atoms.", "The remaining notes are on the crystal's structure and ground state.", "The gap in r²SCAN is typically 20 to 30% too narrow, by our tests."], "structure": {"cell": {"a": 5.287, "c": 14.23}, "sites": [["Bi", "4c", 0, 0, 0.1406], ["Mg", "4d", "1/3", "2/3", 0.0166], ["Mg", "4d", "1/3", "2/3", 0.3124], ["O", "6f", 0.2966, 0, 0.25], ["O", "12g", 0.0298, 0.3704, 0.9163]], "relaxed_in": "r²SCAN", "starting_structure": "a calculated one from the Alexandria database"}, "values": {"has_imaginary_modes": false, "highest_frequency_cm-1": 653, "optical_frequencies_at_gamma_cm-1": [73, 73, 76, 76, 104, 110, 110, 162, 172, 184, 186, 221, 228, 228, 234, 234, 242, 258, 258, 276, 276, 282, 287, 295, 295, 305, 305, 315, 318, 318, 319, 319, 324, 324, 334, 334, 339, 343, 343, 344, 344, 356, 356, 356, 357, 362, 362, 377, 389, 390, 396, 396, 403, 403, 415, 416, 416, 417, 417, 446, 446, 447, 447, 450, 464, 469, 489, 513, 513, 517, 517, 539, 565, 566, 568, 568, 574, 574, 587, 605, 612, 612, 616, 616, 637, 642, 646], "highest_longitudinal_frequency_at_gamma_cm-1": 651, "frequencies_at_zone_boundary_cm-1": {"A": [39, 39, 39, 39, 68, 68, 101, 101, 101, 101, 175, 175, 182, 182, 229, 229, 229, 229, 234, 234, 268, 268, 268, 268, 293, 293, 299, 299, 299, 299, 318, 318, 318, 318, 331, 331, 331, 331, 343, 343, 343, 343, 345, 345, 356, 356, 358, 358, 358, 358, 390, 390, 399, 399, 399, 399, 417, 417, 417, 417, 420, 420, 446, 446, 446, 446, 466, 466, 491, 491, 515, 515, 515, 515, 565, 565, 571, 571, 571, 571, 588, 588, 614, 614, 614, 614, 639, 639, 647, 647], "M": [85, 90, 96, 99, 104, 105, 106, 115, 116, 128, 165, 174, 177, 181, 202, 205, 214, 214, 231, 243, 245, 251, 259, 261, 272, 275, 277, 286, 287, 290, 295, 305, 308, 308, 308, 322, 324, 327, 329, 332, 334, 339, 347, 353, 360, 361, 367, 376, 378, 378, 387, 394, 396, 398, 402, 404, 409, 416, 423, 426, 434, 443, 445, 451, 452, 458, 483, 486, 486, 488, 488, 495, 535, 535, 547, 547, 558, 562, 575, 575, 577, 579, 603, 620, 624, 625, 635, 640, 650, 653], "L": [88, 88, 98, 98, 105, 105, 109, 109, 123, 123, 171, 171, 179, 179, 201, 201, 215, 215, 237, 237, 250, 250, 261, 261, 269, 269, 281, 281, 289, 289, 301, 301, 308, 308, 313, 313, 326, 326, 334, 334, 339, 339, 342, 342, 366, 366, 372, 372, 375, 375, 392, 392, 397, 397, 401, 401, 412, 412, 423, 423, 441, 441, 446, 446, 456, 456, 485, 485, 488, 488, 491, 491, 535, 535, 548, 548, 560, 560, 575, 575, 577, 577, 611, 611, 625, 625, 638, 638, 651, 651]}, "dispersion_cm-1": {"(ζ, 0, 0)": {"ζ = 0": [0, 0, 0, 73, 73, 76, 76, 104, 110, 110, 162, 172, 184, 186, 221, 228, 229, 234, 234, 242, 258, 258, 276, 276, 282, 287, 295, 295, 305, 305, 315, 318, 318, 319, 322, 324, 329, 335, 335, 339, 343, 343, 344, 344, 356, 356, 357, 362, 362, 369, 377, 389, 390, 396, 396, 403, 403, 415, 416, 416, 417, 431, 446, 446, 447, 450, 464, 469, 489, 513, 513, 517, 517, 529, 539, 565, 566, 568, 570, 574, 587, 605, 612, 612, 616, 616, 637, 642, 646, 651], "ζ = 1/4*": [56, 63, 84, 87, 93, 98, 103, 109, 110, 113, 163, 176, 177, 183, 212, 220, 224, 228, 228, 234, 257, 259, 261, 266, 271, 276, 282, 289, 291, 292, 301, 301, 311, 316, 320, 324, 325, 329, 330, 338, 343, 347, 349, 356, 359, 365, 365, 370, 373, 373, 382, 385, 387, 395, 397, 404, 406, 407, 422, 428, 433, 436, 447, 448, 453, 457, 464, 466, 503, 503, 504, 506, 519, 531, 547, 551, 562, 565, 573, 575, 579, 590, 602, 618, 620, 622, 634, 643, 651, 653], "ζ = 1/2": [85, 90, 96, 99, 104, 105, 106, 115, 116, 128, 165, 174, 177, 181, 202, 205, 214, 214, 231, 243, 245, 251, 259, 261, 272, 275, 277, 286, 287, 290, 295, 305, 308, 308, 308, 322, 324, 327, 329, 332, 334, 339, 347, 353, 360, 361, 367, 376, 378, 378, 387, 394, 396, 398, 402, 404, 409, 416, 423, 426, 434, 443, 445, 451, 452, 458, 483, 486, 486, 488, 488, 495, 535, 535, 547, 547, 558, 562, 575, 575, 577, 579, 603, 620, 624, 625, 635, 640, 650, 653]}, "(ζ, ζ, 0)": {"ζ = 0": [0, 0, 0, 73, 73, 76, 76, 104, 110, 110, 162, 172, 184, 186, 221, 228, 229, 234, 234, 242, 258, 258, 276, 276, 282, 287, 295, 295, 305, 305, 315, 318, 318, 319, 322, 324, 329, 335, 335, 339, 343, 343, 344, 344, 356, 356, 357, 362, 362, 369, 377, 389, 390, 396, 396, 403, 403, 415, 416, 416, 417, 431, 446, 446, 447, 450, 464, 469, 489, 513, 513, 517, 517, 529, 539, 565, 566, 568, 570, 574, 587, 605, 612, 612, 616, 616, 637, 642, 646, 651], "ζ = 1/3*": [88, 94, 99, 99, 100, 100, 115, 115, 117, 117, 177, 179, 181, 181, 192, 192, 201, 211, 227, 236, 249, 249, 259, 265, 265, 267, 285, 285, 300, 300, 305, 305, 312, 313, 315, 315, 323, 323, 331, 331, 332, 332, 351, 351, 352, 359, 365, 369, 387, 388, 392, 392, 398, 398, 404, 404, 414, 426, 427, 427, 435, 435, 449, 449, 454, 454, 470, 478, 478, 486, 486, 494, 546, 546, 549, 549, 552, 561, 575, 575, 577, 577, 598, 617, 626, 638, 642, 642, 642, 642], "ζ = 1/2": [85, 90, 96, 99, 104, 105, 106, 115, 116, 128, 165, 174, 177, 181, 202, 205, 214, 214, 231, 243, 245, 251, 259, 261, 272, 275, 277, 286, 287, 290, 295, 305, 308, 308, 308, 322, 324, 327, 329, 332, 334, 339, 347, 353, 360, 361, 367, 376, 378, 378, 387, 394, 396, 398, 402, 404, 409, 416, 423, 426, 434, 443, 445, 451, 452, 458, 483, 486, 486, 488, 488, 495, 535, 535, 547, 547, 558, 562, 575, 575, 577, 579, 603, 620, 624, 625, 635, 640, 650, 653]}, "(0, 0, ζ)": {"ζ = 0": [0, 0, 0, 73, 73, 76, 76, 104, 110, 110, 171, 172, 184, 186, 221, 228, 228, 234, 234, 242, 258, 258, 276, 276, 282, 295, 295, 305, 305, 315, 318, 318, 319, 319, 324, 324, 324, 335, 335, 343, 343, 344, 344, 355, 356, 356, 356, 357, 362, 362, 389, 390, 396, 396, 403, 403, 415, 416, 416, 417, 417, 424, 446, 446, 447, 447, 464, 469, 489, 493, 513, 513, 517, 517, 565, 566, 568, 568, 574, 574, 587, 589, 612, 612, 616, 616, 637, 642, 646, 647], "ζ = 1/4*": [20, 20, 36, 58, 58, 89, 89, 94, 108, 108, 172, 174, 184, 184, 226, 228, 228, 232, 232, 240, 261, 261, 274, 274, 285, 296, 296, 303, 303, 305, 317, 317, 321, 321, 325, 325, 334, 334, 334, 342, 342, 344, 344, 354, 356, 356, 356, 356, 361, 361, 389, 390, 397, 397, 402, 402, 416, 416, 416, 417, 417, 423, 446, 446, 447, 447, 464, 468, 490, 493, 514, 514, 516, 516, 565, 566, 569, 569, 573, 573, 587, 589, 613, 613, 615, 615, 638, 641, 646, 647], "ζ = 1/2": [39, 39, 39, 39, 68, 68, 101, 101, 101, 101, 175, 175, 182, 182, 229, 229, 229, 229, 234, 234, 268, 268, 268, 268, 293, 293, 299, 299, 299, 299, 318, 318, 318, 318, 331, 331, 331, 331, 343, 343, 343, 343, 345, 345, 356, 356, 358, 358, 358, 358, 390, 390, 399, 399, 399, 399, 417, 417, 417, 417, 420, 420, 446, 446, 446, 446, 466, 466, 491, 491, 515, 515, 515, 515, 565, 565, 571, 571, 571, 571, 588, 588, 614, 614, 614, 614, 639, 639, 647, 647]}}, "density_of_states": {"bin_width_cm-1": 40, "percent_of_modes": [0, 2, 9, 1, 5, 6, 7, 10, 11, 10, 8, 7, 5, 5, 6, 6, 3]}, "mean_frequency_cm-1": 364, "mean_frequency_by_element_cm-1": {"Bi": 156, "Mg": 317, "O": 431}, "debye_temperature_of_the_mean_frequency_K": 699, "widest_gap_cm-1": 34, "branch_groups": [{"branches": 10, "range_cm-1": [0, 128], "kinetic_energy_percent": {"Bi": 83, "O": 11}}, {"branches": 80, "range_cm-1": [162, 653], "kinetic_energy_percent": {"O": 66, "Mg": 29}}], "zero_point_energy_meV_per_atom": 67.8, "vibrational_free_energy_meV_per_atom": {"50 K": 68, "100 K": 67, "200 K": 59, "298 K": 45, "600 K": -34, "1000 K": -196}, "vibrational_entropy_J_per_K_mol_atoms": {"50 K": 0.8, "100 K": 3.4, "200 K": 10.5, "298 K": 17.3, "600 K": 32.3, "1000 K": 44.5}, "isochoric_heat_capacity_J_per_K_mol_atoms": {"50 K": 1.9, "100 K": 6.3, "200 K": 14.6, "298 K": 19.0, "600 K": 23.2, "1000 K": 24.3}, "isochoric_specific_heat_at_298_K_J_per_g_K": 0.433, "mean_on_site_force_constant_N_per_m": {"Bi": 476, "Mg": 157, "O": 193}, "rms_displacement_along_one_axis_at_298_K_Å": {"Bi": 0.058, "Mg": 0.072, "O": 0.074}, "rms_displacement_along_one_axis_at_0_K_Å": {"Bi": 0.027, "Mg": 0.05, "O": 0.054}, "rms_displacement_by_axis_at_298_K_Å": {"Bi": {"c": 0.056, "perpendicular to c": 0.058}, "Mg": {"c": 0.076, "perpendicular to c": 0.07}, "O": {"c": 0.077, "perpendicular to c": 0.072}}}, "ground_state": {"method": "r²SCAN", "program": "dft", "energy_above_hull_meV_per_atom": 0, "magnetic_order": "none"}, "notes_on_the_results": {"notes": ["The zone's boundary is listed only where a wave doubles the cell. The softest mode there has 65% of its kinetic energy on Bi, 21% on O and 14% on Mg, and moves the atoms mostly perpendicular to c."]}, "run_times": {"this_property": ["r²SCAN single point (30 atoms, 72 k-points): 31 s on 4 vCPUs (AMD EPYC).", "r²SCAN single point, 70 runs: from 20 s (30 atoms, 72 k-points) to 86 s (60 atoms, 36 k-points) on 16 vCPUs (AMD EPYC), summing to 67 min.", "r²SCAN DFPT permittivity and Born charges with their ground state (30 atoms, 50 k-points, further k-points of its own for the field's response): 38 s on 16 vCPUs (AMD EPYC).", "phonopy, phonon spectrum and thermal properties from given force constants (30 atoms): 9 s on 4 vCPUs (AMD EPYC).", "phonopy, phonon density of states from given force constants (30 atoms): 5 s on 4 vCPUs (AMD EPYC).", "phonopy, phonon dispersion from given force constants (30 atoms): 2 s on 4 vCPUs (AMD EPYC).", "Together these used 18 vCPU-hours."]}}